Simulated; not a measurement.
{"series": "Guests making the same hops into vacancies of amorphous Ta₅₀C₂₅N₂₅, in which only the guest changes", "guest": "Ag", "host": "amorphous Ta₅₀C₂₅N₂₅", "what": "One Ag atom on a site of Ta, hopping into a vacancy of that site's element beside it. A real glass needn't diffuse by vacancies, which can close up, above all when it's warm.", "method": "Plane-wave PAW DFT in our DFT code, in neutral cells at the host's own lattice, with a Gaussian smearing of 0.1 eV and no vibrational terms. r²SCAN relaxed the atoms to about 0.025 eV/Å, and ran climbing-image elastic bands to 0.06, at the one k-point (¼, ¼, ¼) and without the program's default test that a top has only one unstable direction. Its energies are single points with a search for lower electronic states, on a shifted 2×2×2 mesh, with a smooth cutoff centred on 510 eV, and are extrapolated to no smearing. PBEsol and RPBE have the same structures, scaled to the host's volume in that functional, with no relaxation or search of their own, so a very low barrier can come out negative. They start from r²SCAN's state, or for a foreign guest from V to Ni afresh, with a moment on it.", "search": "The learned potential PET-MAD-S 1.6 tried 24 random vacancies, each with up to three of its nearest like atoms. 22 stayed open at both ends of a hop with a barrier, and each took its easiest such hop. r²SCAN ran 12 of them for the host's own atom, and these are among those that it confirmed. So they aren't a fair sample of all its sites, and probably favour that atom over a guest. A guest starts from that atom's band. The potential also relaxed three bowed paths for it, and r²SCAN ran the lowest that went another way, if that was about as low. Other neighbours' hops, and the vacancy's way back round the guest, weren't tried.", "definitions": "The substitution energy is that of exchanging a host atom for the guest, with both elements as reservoirs. It and the binding count from any lower state to which the host relaxed once its atom was put back (host_settled_by_eV). A vacancy's formation energy is against its own element too. The binding is positive where the guest makes the vacancy cheaper to form. The barrier is the path's top over its start. The activation over the host's own atom is the guest's barrier, less that atom's on the same hop and less the binding. An element's reference is its crystal, relaxed in each functional: face-centred cubic Ag; body-centred cubic Ta. A rate is (kT/h) exp(−barrier/kT), with that prefactor assumed, for a guest that is already at the start. It ignores the hop back, and so is no rate of diffusion. Neighbours lie within 0.45 Å of the sum of the two covalent radii. Charges and volumes are Bader's, and are null where the program warned of unstable basins at or beside the guest, and for Be, whose charges proved erratic. Moments are Hirshfeld's, and in a host that is otherwise no magnet a small one on the cell alone may be an artefact. atoms_near lists those within 3.6 Å of the guest, by their x, y and z from it in Å. band is at the one k-point, and gives each image's distance of the guest from its start in Å, and its energy in eV. Of the other bands, an unfinished one was usually stopped as too high, so its top is no saddle, and one to no well ends under 0.05 eV below its top. band's_warnings are the program's own codes. estimated_change_at_a_relaxed_volume_eV comes from the pressures and the bulk modulus, and isn't included in any value.", "lab_check": "This sort of host hasn't been checked. In metallic glasses, changes between guests in the main method's mean activation over the host's own atom missed those in measured activation energies of diffusion by 105% of their size.", "known_errors": "Sites differ, and one guest's barriers in one host scatter by a median 60% of their mean. A missed path leaves a barrier too high. Twice as many bowed paths from another seed moved 48 barriers by a mean of 0.000 eV (0.0% of their mean size). Going from the one k-point to the mesh moved 1309 barriers of voids and vacancies by a mean of 0.05 eV (5% of their mean size), and a 3×3×3 mesh then moved 16 voids' barriers by a mean of 0.02 eV (1% of their mean size). VASP's r²SCAN, on the same structures, differed from 23 barriers by a mean of 0.005 eV (0.5% of their mean size). The test of a top's order left 13 voids' barriers unchanged, 12 of them in metallic glasses. Three more, in trial cells of nitrides, gave no comparison, as the repeat found a lower start. No larger cell was tried.", "the_host": {"cells": "3 periodic cells with no surface, chosen from four or five for a low energy and no strong Bragg peak, though so small a cell can be partly ordered or demixed. Learned potentials quenched them from the melt (NEP89, under 1 GPa, at about 800 K/ps; PET-MAD-S 1.6 at about 400 K/ps), with springs to keep hot anions from pairing. The learned PET-MAD-S 1.6 annealed each briefly and kept whichever of 370 or more local disturbances, swaps of unlike atoms among them, lowered it, and r²SCAN relaxed it to about zero stress. Such a glass can still settle further, and a deposited film can be more porous, less pure or crystalline.", "atoms_in_a_cell": {"C": 28, "N": 28, "Ta": 56}, "in_r²SCAN_without_spin": {"density_g_cm3": 13.26, "one_cell's_rough_bulk_modulus_GPa": 240, "states_at_the_Fermi_level_per_eV_and_atom": 0.29, "mean_Bader_charges_e": {"C": -1.75, "N": -1.7, "Ta": 1.73}}}, "over_the_hops": {"on_Ta_sites": {"substitution_energy_eV": {"count": 4, "mean": {"r²SCAN": 2.87, "PBEsol": 2.93, "RPBE": 2.75}, "r²SCAN's_range": [1.94, 3.78], "r²SCAN's_standard_error": 0.39, "methods'_agreement_beyond_0.05_eV": {"on_each_member's_sign": {"agree": 4, "disagree": 0}, "on_each_pair's_order": {"agree": 6, "disagree": 0}}}, "binding_to_the_vacancy_eV": null, "barrier_eV": null, "activation_over_the_host's_own_atom_eV": null}}, "hops": [{"hop": 1, "cell": 1, "between_sites_of": "Ta", "no_barrier": "From both sites the guest relaxed to within 1 Å of one place, so it makes no hop between them.", "no_binding": "The guest's places with and without the vacancy are 1.4 Å apart, so the difference between two sites might count as binding.", "doubts": ["At the start, the guest lies over 1 Å from its place in the hop of the host's own atom."], "substitution_energy_eV": {"r²SCAN": 1.94, "PBEsol": 2.04, "RPBE": 1.94}, "barrier_of_the_host's_own_atom_eV": {"r²SCAN": 1.54, "PBEsol": 1.58, "RPBE": 1.54}, "vacancy's_formation_energy_with_no_guest_eV": {"r²SCAN": 2.7, "PBEsol": 3.16, "RPBE": 2.43}, "in_r²SCAN": {"with_no_vacancy": {"distance_from_the_site_Å": 0.4, "neighbours": {"C": {"count": 3, "shortest_Å": 2.22, "mean_Å": 2.34}, "Ta": {"count": 10, "shortest_Å": 2.68, "mean_Å": 3.11}}, "charge_e": -0.33, "volume_Å³": 17.7, "moment_μB": 0.0}, "at_the_start": {"neighbours": {"C": {"count": 2, "shortest_Å": 2.28, "mean_Å": 2.3}, "Ta": {"count": 6, "shortest_Å": 2.8, "mean_Å": 3.11}}, "charge_e": -0.07, "volume_Å³": 20.5, "moment_μB": 0.0, "atoms_near": "C -0.92 1.99 0.64; C -1.47 -1.11 -1.43; N 2.18 -0.35 -1.70; Ta 0.01 0.83 2.67; Ta -0.79 -2.69 -0.33; Ta 2.49 -1.76 -0.34; N 1.05 -2.95 0.60; Ta -1.55 0.53 -2.75; Ta 0.11 -2.12 2.42; C -0.23 2.01 -2.51; Ta 0.71 3.39 0.82; N 2.17 2.84 -0.39"}}}, {"hop": 2, "cell": 2, "between_sites_of": "Ta", "no_barrier": "From both sites the guest relaxed to within 1 Å of one place, so it makes no hop between them.", "no_binding": "The guest's places with and without the vacancy are 2.8 Å apart, so the difference between two sites would count as binding.", "doubts": ["At the start, the guest lies over 1 Å from its place in the hop of the host's own atom."], "substitution_energy_eV": {"r²SCAN": 2.61, "PBEsol": 2.75, "RPBE": 2.44}, "barrier_of_the_host's_own_atom_eV": {"r²SCAN": 1.11, "PBEsol": 1.12, "RPBE": 0.91}, "vacancy's_formation_energy_with_no_guest_eV": {"r²SCAN": 2.4, "PBEsol": 2.93, "RPBE": 2.15}, "in_r²SCAN": {"with_no_vacancy": {"distance_from_the_site_Å": 0.6, "neighbours": {"C": {"count": 2, "shortest_Å": 2.49, "mean_Å": 2.53}, "N": {"count": 1, "shortest_Å": 2.37, "mean_Å": 2.37}, "Ta": {"count": 6, "shortest_Å": 2.74, "mean_Å": 2.9}}, "charge_e": -0.11, "volume_Å³": 17.3, "moment_μB": 0.0}, "at_the_start": {"neighbours": {"C": {"count": 2, "shortest_Å": 2.4, "mean_Å": 2.44}, "Ta": {"count": 7, "shortest_Å": 3.0, "mean_Å": 3.21}}, "charge_e": 0.18, "volume_Å³": 19.0, "moment_μB": 0.0}}}, {"hop": 3, "cell": 2, "between_sites_of": "Ta", "no_barrier": "From both sites the guest relaxed to within 1 Å of one place, so it makes no hop between them.", "no_binding": "The guest's places with and without the vacancy are 2.0 Å apart, so the difference between two sites would count as binding.", "doubts": ["At the start, the guest lies over 1 Å from its place in the hop of the host's own atom."], "substitution_energy_eV": {"r²SCAN": 3.15, "PBEsol": 3.11, "RPBE": 3.03}, "barrier_of_the_host's_own_atom_eV": {"r²SCAN": 0.99, "PBEsol": 0.83, "RPBE": 0.94}, "vacancy's_formation_energy_with_no_guest_eV": {"r²SCAN": 2.45, "PBEsol": 3.0, "RPBE": 2.22}, "in_r²SCAN": {"with_no_vacancy": {"distance_from_the_site_Å": 0.7, "neighbours": {"C": {"count": 2, "shortest_Å": 2.21, "mean_Å": 2.37}, "N": {"count": 1, "shortest_Å": 2.28, "mean_Å": 2.28}, "Ta": {"count": 9, "shortest_Å": 2.77, "mean_Å": 2.98}}, "charge_e": -0.07, "volume_Å³": 16.1, "moment_μB": 0.0}, "at_the_start": {"neighbours": {"C": {"count": 3, "shortest_Å": 2.43, "mean_Å": 2.49}, "N": {"count": 1, "shortest_Å": 2.3, "mean_Å": 2.3}, "Ta": {"count": 6, "shortest_Å": 2.76, "mean_Å": 3.11}}, "charge_e": 0.29, "volume_Å³": 16.9, "moment_μB": 0.0, "atoms_near": "N 1.55 -0.79 1.50; C -1.07 -1.61 -1.46; C -1.38 -0.96 1.85; C -0.84 2.31 -0.68; Ta -1.67 0.84 -2.04; C 2.09 -0.65 -1.69; Ta 2.90 0.27 0.09; Ta 1.18 1.19 -2.43; Ta -2.40 -1.83 0.13; N -3.19 0.16 -0.59; C -2.62 -0.24 1.99; C 2.23 1.82 1.63; Ta -1.16 0.82 3.19; Ta 0.16 -1.85 2.98; N -0.70 2.58 2.34"}}}, {"hop": 4, "cell": 3, "between_sites_of": "Ta", "no_barrier": "From both sites the guest relaxed to within 1 Å of one place, so it makes no hop between them.", "no_binding": "The guest's places with and without the vacancy are 3.0 Å apart, so the difference between two sites would count as binding.", "doubts": ["At the start, the guest lies over 1 Å from its place in the hop of the host's own atom."], "substitution_energy_eV": {"r²SCAN": 3.78, "PBEsol": 3.84, "RPBE": 3.59}, "barrier_of_the_host's_own_atom_eV": {"r²SCAN": 1.76, "PBEsol": 1.78, "RPBE": 1.61}, "vacancy's_formation_energy_with_no_guest_eV": {"PBEsol": 3.62, "RPBE": 2.88}, "in_r²SCAN": {"with_no_vacancy": {"distance_from_the_site_Å": 0.5, "neighbours": {"N": {"count": 4, "shortest_Å": 2.1, "mean_Å": 2.27}, "Ta": {"count": 7, "shortest_Å": 2.84, "mean_Å": 3.01}}, "charge_e": 0.3, "volume_Å³": 15.7, "moment_μB": 0.0}, "at_the_start": {"neighbours": {"C": {"count": 2, "shortest_Å": 2.17, "mean_Å": 2.34}, "N": {"count": 1, "shortest_Å": 2.24, "mean_Å": 2.24}, "Ta": {"count": 7, "shortest_Å": 2.72, "mean_Å": 3.02}}, "charge_e": -0.05, "volume_Å³": 17.6, "moment_μB": 0.0, "atoms_near": "C -1.77 0.62 -1.09; N 1.67 -0.86 -1.22; C 1.43 -1.59 1.33; Ta -1.59 2.01 0.91; Ta 2.84 -0.06 0.27; Ta 1.28 2.58 0.76; N -1.05 -2.11 -1.84; Ta 1.16 -0.17 2.81; Ta -0.65 2.14 -2.08; N -1.79 -2.25 1.09; Ta -2.14 -0.60 2.32; Ta 1.69 -2.73 -0.47; N 2.52 1.30 1.99; C -0.47 3.46 -0.27; N -0.15 2.68 2.28"}}}], "run_times": ["r²SCAN relaxations and elastic bands in our DFT code, for a hop into a vacancy, 6 runs (111 atoms): 19 to 45 s each on one H200.", "searches for lower electronic states, and single points in r²SCAN, PBEsol and RPBE, in our DFT code, 9 runs (111 to 112 atoms): 34 to 116 s each on one H200.", "a search for paths on the learned potential PET-MAD-S 1.6, 4 runs (111 atoms): 59 to 742 s each on 4 vCPUs (AMD EPYC).", "r²SCAN relaxations and elastic bands in our DFT code, for a hop into a vacancy, 2 runs (111 atoms): 320 to 324 s each on 16 vCPUs (AMD EPYC, Intel Xeon).", "searches for lower electronic states, and single points in r²SCAN, PBEsol and RPBE, in our DFT code, 5 runs (111 to 112 atoms): 681 to 988 s each on 16 vCPUs (AMD EPYC).", "r²SCAN relaxations in our DFT code, of a guest on the host's site, 4 runs (112 atoms): 292 to 506 s each on 8 vCPUs (AMD EPYC).", "r²SCAN relaxation of an element's crystal in our DFT code, 2 runs (1 atoms): 8 to 11 s each on 8 vCPUs (AMD EPYC).", "PBEsol relaxation of an element's crystal in our DFT code, 2 runs (1 atoms): 6 to 8 s each on 8 vCPUs (AMD EPYC).", "RPBE relaxation of an element's crystal in our DFT code, 2 runs (1 atoms): 7 to 9 s each on 8 vCPUs (AMD EPYC).", "searches for lower electronic states, and single points in r²SCAN, PBEsol and RPBE, in our DFT code (112 atoms): 44 s on one H100."]}